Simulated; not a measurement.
{"formula": "BaRuZnP", "space_group": "P4/nmm", "property": "Bader charges", "method": {"name": "r²SCAN, with Bader's analysis of the density", "program": "our DFT code", "known_error": "In our tests on over 100 crystals, our DFT code's and VASP's mean charges of an element differed by 0.01 e in the median, and by about 0.3 e at most, in perchlorates, where our DFT code's match a calculation with all the electrons."}, "notes": ["A Bader charge is not an oxidation state: in a salt it's usually smaller, and in an alloy it also counts how the atoms share the space.", "Our own script averages the atoms' charges, and gives any maximum of the density on a bond between two like atoms of a non-metal or metalloid to those atoms.", "Electrons between the atoms, as in an electride, count as an atom's unless the density has a maximum there."], "structure": {"origin_choice": 2, "cell": {"a": 4.005, "c": 11.932}, "sites": [["Ba", "2c", 0.25, 0.25, 0.2459], ["Ru", "2a", 0.75, 0.25, 0], ["Zn", "2b", 0.75, 0.25, 0.5], ["P", "2c", 0.25, 0.25, 0.9021]], "relaxed_in": "r²SCAN", "starting_structure": "a calculated one from the Alexandria database"}, "values": {"mean_charges_e": {"Ba": 1.22, "Ru": -0.14, "Zn": -0.41, "P": -0.68}, "mean_basin_volumes_Å3": {"Ba": 29.0, "Ru": 16.6, "Zn": 29.1, "P": 21.0}}, "ground_state": {"method": "r²SCAN", "program": "our DFT code", "energy_above_hull_meV_per_atom": 102, "magnetic_order": "none"}, "run_times": {"this_property": ["Our DFT code, r²SCAN single point with Bader charges (8 atoms, 432 k-points): 24 s on 4 vCPUs (AMD EPYC)."]}}